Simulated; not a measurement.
{"formula": "RhPtAl", "space_group": "I4mm", "property": "relaxed structure and formation energy", "method": {"name": "r²SCAN", "program": "our DFT code", "known_error": "On alloys and other crystals with few anions or none in our tests, it missed measured formation enthalpies by 0.05 eV per atom and volumes by 1.5% on average. Its competing phases and elements may have used any of our builds. Put on one zero, their energies agreed within 0.13 meV per atom in nine of ten, but about one magnetic run in fifty ended in another state."}, "notes": ["A learned potential took the relaxation's first steps, and DFT finished it. No distortion of lower symmetry was looked for, except any that an order of spins or orbitals brings, so the crystal may be unstable against one.", "The values with spin–orbit coupling rest on a further run, with no atom moved. All the others leave it out. In our tests on six compounds, our DFT code and VASP differed by 0.01 eV per atom on average in the coupling's effect on the formation energy.", "The hull is built from a list of measured and predicted phases of these elements, in the same method. Most of those were relaxed by a learned potential and then loosely by DFT, which in a few left the potential's cell as it was.", "In our tests the cohesive energies of 22 transition metals missed by 0.4 eV per atom on average, and a compound carries its elements' errors in proportion.", "The states at the Fermi level are averaged over about 0.1 eV.", "The formation energy is relative to fcc Rh, fcc Pt and fcc Al."], "values": {"formation_energy_eV_per_atom": -0.782, "energy_above_hull_meV_per_atom": 64, "cohesive_energy_eV_per_atom": 5.69, "band_gap_eV": 0.0, "states_at_fermi_level_per_eV_per_atom": 0.44, "unenhanced_sommerfeld_coefficient_mJ_per_K2_per_mol_of_atoms": 1.03, "density_g_per_cm3": 12.83, "volume_Å3_per_atom": 14.02, "magnetic_order": "none", "formation_energy_with_spin_orbit_eV_per_atom": -0.764, "band_gap_with_spin_orbit_eV": 0.0, "states_at_fermi_level_with_spin_orbit_per_eV_per_atom": 0.45, "dimensions_of_bonding": 3, "is_polar": true, "nearest_neighbours_Å": {"Rh–Al": 2.52, "Pt–Al": 2.59}, "neighbours": {"Rh": "4 Al at 2.52 Å, 4 Rh at 2.86 Å and 4 Pt at 2.86 Å", "Pt": "4 Al at 2.59 Å, 4 Pt at 2.86 Å and 4 Rh at 2.86 Å", "Al": "4 Rh at 2.52 Å, 4 Pt at 2.59 Å and 4 Al at 2.86 Å [distorted cuboctahedron]"}, "lowest_mixture_of_other_formulas": [{"formula": "Pt3Al", "space_group": "P4/mbm", "share_of_atoms": 0.444, "formation_energy_eV_per_atom": -0.736, "structure_is_from": "the Materials Project"}, {"formula": "RhAl", "space_group": "Pm-3m", "share_of_atoms": 0.444, "formation_energy_eV_per_atom": -1.167, "structure_is_from": "the Materials Project"}, {"formula": "Rh", "share_of_atoms": 0.111}], "energy_above_that_mixture_meV_per_atom": 64}, "structure": {"cell": {"a": 2.856, "c": 10.314}, "sites": [["Rh", "2a", 0, 0, 0], ["Pt", "2a", 0, 0, 0.3032], ["Al", "2a", 0, 0, 0.6455]], "relaxed_in": "r²SCAN", "before_relaxation": {"source": "a calculated one from the Alexandria database", "space_group": "I4mm", "cell": {"a": 2.878, "c": 10.428}, "sites": [["Rh", "2a", 0, 0, 0], ["Pt", "2a", 0, 0, 0.3033], ["Al", "2a", 0, 0, 0.6465]]}}, "notes_on_the_results": {"notes": ["Another structure of this formula, one built by analogy with a form of LaPtAl, in space group Pnma, lies 55 meV per atom below the crystal. That structure has a formation energy of −0.837 eV per atom and 14.0 Å³ per atom, and is listed with 12 atoms in its primitive cell. On its own mesh of k-points, that structure's gap is zero in r²SCAN.", "No lower state came from starting with parallel or opposed spins."]}, "run_times": {"relaxation_and_ground_state": ["The learned potential PET-MAD, first guess at the structure, which DFT may not use (3 atoms): 6 s on 4 vCPUs (AMD EPYC).", "Our DFT code, r²SCAN single point, 8 runs: from 5 s (3 atoms, 800 k-points, light settings) to 21 s (6 atoms, 400 k-points, spin-polarised, light settings) on 4 vCPUs (Intel Xeon), summing to 90 s.", "Our DFT code, r²SCAN relaxation (3 atoms, 972 k-points, 5 steps): 10 s on 4 vCPUs (Intel Xeon).", "Our DFT code, r²SCAN relaxation (3 atoms, 6,561 k-points, 5 steps): 11 s on 16 vCPUs (Intel Xeon).", "Our DFT code, r²SCAN single point with band energies (3 atoms, 1,125 k-points, bands at 544 k-points): 11 s on 4 vCPUs (Intel Xeon).", "Our DFT code, r²SCAN single point with density of states (3 atoms, 4,000 k-points): 15 s on 4 vCPUs (Intel Xeon).", "Our DFT code, r²SCAN+SOC single point with density of states (3 atoms, 4,000 k-points): 19 s on 16 vCPUs (Intel Xeon).", "Together these used 17 vCPU-minutes."]}}